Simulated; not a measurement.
{"formula": "Ba2AgAs3", "space_group": "Fmmm", "property": "Bader charges", "method": {"name": "r²SCAN+rVV10, with Bader's analysis of the density", "program": "our DFT code", "known_error": "In our tests on over 100 crystals, our DFT code's and VASP's mean charges of an element differed by 0.01 e in the median, and by about 0.3 e at most, in perchlorates, where our DFT code's match a calculation with all the electrons."}, "notes": ["Sites are numbered by element in the order of the structure's list, and are given only where an element's atoms differ by 0.05 e or more.", "A Bader charge is not an oxidation state: in a salt it's usually smaller, and in an alloy it also counts how the atoms share the space.", "Our own script averages the atoms' charges, and gives any maximum of the density on a bond between two like atoms of a non-metal or metalloid to those atoms.", "Electrons between the atoms, as in an electride, count as an atom's unless the density has a maximum there."], "values": {"mean_charges_e": {"Ba": 1.33, "Ag": -0.29, "As": -0.79}, "charges_of_unlike_sites_e": {"As1": -0.84, "As2": -0.76}, "mean_basin_volumes_Å3": {"Ba": 27.5, "Ag": 24.7, "As": 29.7}}, "structure": {"cell": {"a": 9.283, "b": 9.672, "c": 15.063}, "sites": [["Ba", "8f", 0.25, 0.25, 0.25], ["Ba", "8g", 0.2357, 0, 0], ["Ag", "8i", 0, 0, 0.3269], ["As", "8i", 0, 0, 0.1592], ["As", "16m", 0, 0.2248, 0.4169]], "relaxed_in": "r²SCAN+rVV10", "starting_structure": "a calculated one from the Alexandria database"}, "ground_state": {"method": "r²SCAN+rVV10", "program": "our DFT code", "energy_above_hull_meV_per_atom": 96, "magnetic_order": "none"}, "run_times": {"this_property": ["Our DFT code, r²SCAN+rVV10 single point with Bader charges (12 atoms, 288 k-points): 18 s on 16 vCPUs (AMD EPYC)."]}}